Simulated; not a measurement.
{"formula": "CaTcO3", "space_group": "Pnma", "property": "magnetic ordering temperature, exchange couplings and magnons", "method": {"name": "r²SCAN linear response, with a classical Monte Carlo", "program": "The DFT code and UppASD 6.0.2"}, "notes": ["The spins are turned slightly, with all the electrons free to relax, and the energy is mapped on E = −Σ J e·e over pairs of unit vectors, so a positive J favours parallel spins.", "The magnons are from linear spin-wave theory without anisotropy.", "The Curie–Weiss temperature is much rougher than an ordering temperature, and can have the wrong sign where couplings compete.", "A coupling's neighbours are the number of such pairs that an atom of its first site has, on average.", "With the same couplings, quantum spins S would have mean-field and Curie–Weiss temperatures (S + 1)/S times as large as these classical ones.", "The remaining notes are on the crystal's structure and ground state.", "r²SCAN can choose the wrong magnetic order, or give one to a crystal that really has none."], "caution": "The crystal's structure or ground state is in some doubt; see the notes after the results.", "values": {"neel_temperature_K": 524, "mean_field_temperature_K": 707, "curie_weiss_temperature_K": -650, "model_keeps_the_order": true, "magnon_bandwidth_meV": 148, "fastest_magnon_speed_km_per_s": 50, "mean_spins_with_what_they_induce_μB": {"Tc": 2.62}, "chief_couplings": [{"pair": "Tc–Tc", "distance_Å": 3.87, "neighbours": 6, "spins": "opposed", "J_meV": -29.2}, {"pair": "Tc–Tc", "distance_Å": 5.47, "neighbours": 4, "spins": "parallel", "J_meV": 0.3}, {"pair": "Tc–Tc", "distance_Å": 5.47, "neighbours": 4, "spins": "parallel", "J_meV": -0.07}, {"pair": "Tc–Tc", "distance_Å": 7.75, "neighbours": 4, "spins": "parallel", "J_meV": 1.3}]}, "structure": {"cell": {"a": 5.559, "b": 7.723, "c": 5.397}, "sites": [["Ca", "4c", 0.0539, 0.25, 0.4869], ["Tc", "4a", 0, 0, 0], ["O", "4c", 0.4728, 0.25, 0.5925], ["O", "8d", 0.2041, 0.5476, 0.7007]], "relaxed_in": "r²SCAN", "starting_structure": "a measured one from the Crystallography Open Database"}, "measured": ["The measured magnetic order is antiferromagnetic, by neutron diffraction (Avdeev et al., Journal of the American Chemical Society, 2011).", "The measured Néel temperature is about 800 K, by neutron diffraction (Avdeev et al., Journal of the American Chemical Society, 2011).", "A real order can be non-collinear, or repeat over a longer distance than any of the few arrangements that are calculated."], "ground_state": {"method": "r²SCAN", "program": "dft", "energy_above_hull_meV_per_atom": 0, "magnetic_order": "antiferromagnetic"}, "notes_on_the_results": {"notes": ["In this calculation it is an insulator.", "All of one atom's couplings add up to: Tc +183 meV. In such a sum each counts as positive where it favours this order. The model fades them out between 7 and 14 Å, and each sum is of the faded ones, though the chief couplings are given whole. In the model, parallel spins lie 176 meV per spin above this order, with the structure held.", "In the model this order is stable against every small turn, so no spiral, canting or other order lies lower.", "The response is on a k-mesh of 96 points, with a smearing of 0.05 eV.", "Moments on 4d and 5d elements, here Tc, often shrink when they're turned far, which this model leaves out.", "The remaining notes are on the crystal's structure and ground state.", "Without a U, the gap in r²SCAN of a compound with moments on an open d shell can be several times too narrow."]}, "run_times": {"this_property": ["r²SCAN single point (20 atoms, 72 k-points, spin-polarised, light settings): 9 s on 16 vCPUs (AMD EPYC).", "r²SCAN single point with exchange couplings (20 atoms, 96 k-points, spin-polarised): 2.1 min on 16 vCPUs (Intel Xeon).", "UppASD, classical Heisenberg Monte Carlo temperature scan with the model's ground state and spin waves (4 spins and 396 couplings per cell, supercells of some thousands of spins): 1.8 min on 2 vCPUs (AMD EPYC).", "Together these used 39 vCPU-minutes."]}}